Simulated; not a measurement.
{"formula": "CdZnSe2", "space_group": "Pmn2_1", "property": "point defect", "of": {"defect": "interstitial Cd"}, "method": {"name": "r²SCAN+rVV10 supercell at one k-point, searched from several starting structures in PBEsol, corrected for its size, and set against HSE06's band edges", "program": "VASP 6.6.1, with our DFT code for the band edges and the permittivity, and pydefect 0.10.1 for the correction", "known_error": "This sort of defect wasn't checked systematically, but donors' levels deeper than 0.1 eV were 0.4 eV from measured ones on average, and anion vacancies' 0.6 eV; formation energies were 0.5 eV off for Schottky and Frenkel pairs, nearly all in halides, and a like calculation of neutral oxygen vacancies was 0.8 eV off."}, "notes": ["Charges from +2 to 0 were calculated, in a supercell of 48 atoms whose images lie 9.9 Å apart. There, at one mean-value k-point, away from Γ, VASP relaxed seven defect structures with PBEsol, and then, with r²SCAN+rVV10, the best at each charge that the defect held. A relaxation stops, often at its first step in the second functional, once it is predicted to gain under 4 meV more in the first or 8 meV in the second, and that gain is counted. One that runs out of steps may have up to 50 meV left. The size correction (after Kumagai and Oba) uses a static permittivity of 9.4 to 9.8 by axis.", "Each charge's spin was chosen at a k-point that splits degenerate levels, and in PBEsol unless another came close there, so a higher one may be the true one. Only its likeliest places were calculated, so a lower one may have been missed. Only the nearest neighbours are listed, so longer bonds may be left out.", "The remaining notes are on the crystal's structure and ground state.", "The gap in r²SCAN+rVV10 is typically 20 to 30% too narrow, by our tests."], "caution": "Some of these results are doubtful; see the notes after them.", "structure": {"cell": {"a": 4.119, "b": 7.26, "c": 6.751}, "sites": [["Cd", "2a", 0, 0.0935, 0], ["Zn", "2a", 0, 0.4228, 0.4973], ["Se", "2a", 0, 0.1042, 0.6106], ["Se", "2a", 0, 0.4351, 0.1325]], "relaxed_in": "r²SCAN+rVV10", "starting_structure": "a calculated one from the Alexandria database"}, "values": {"host_band_gap_eV": 1.85, "stable_charges": [2, 1, 0], "further_charges_may_be_stable": true, "transition_levels": [{"charges": "+2/+1", "above_valence_band_eV": 1.34, "below_conduction_band_eV": 0.51}, {"charges": "+1/0", "above_valence_band_eV": 1.59, "below_conduction_band_eV": 0.26}], "formation_energy_with_fermi_level_at_valence_band_top_eV": {"+2": -0.56, "+1": 0.78, "0": 2.37}, "formation_energy_with_fermi_level_in_mid_gap_eV": 1.29, "growth_for_these_energies": {"favours_the_defect": "most", "chemical_potentials_from_elements_at_0_K_eV": {"Cd": 0.0}, "in_equilibrium_with": ["the phases into which the crystal would decompose, in its place", "elemental Cd"]}, "opposite_growth": {"chemical_potentials_from_elements_at_0_K_eV": {"Cd": -1.45}, "in_equilibrium_with": ["the phases into which the crystal would decompose, in its place", "elemental Se", "solid CdSe from the Materials Project"], "adds_to_formation_energy_eV": 1.45}, "unpaired_electrons": {"+2": 0, "+1": 1, "0": 0}, "capture_of_a_carrier": {"charge_before": 1, "captures": "hole", "zero_phonon_line_eV": 1.34, "relaxation_energy_eV": 0.39, "mean_phonon_energy_meV": 19, "huang_rhys_factor": 20.3, "classical_barrier_to_nonradiative_capture_eV": 0.58, "emission_peak_if_radiative_eV": 0.95, "emission_width_at_300_K_eV": 0.34}}, "ground_state": {"method": "r²SCAN+rVV10", "program": "our DFT code", "energy_above_hull_meV_per_atom": 17, "magnetic_order": "none"}, "notes_on_the_results": {"notes": ["Aligned by the mean electrostatic potential, HSE06's valence-band top lies 0.29 eV below r²SCAN+rVV10's, and its conduction-band bottom 0.25 eV above r²SCAN+rVV10's, whose gap is 1.31 eV with the supercell's settings. Unless it is said below, a deep level stays put while those edges move, so its depth changes by that edge's shift.", "At a charge of +2, it has 6 Se at 2.81 to 3.15 Å, 3 Zn at 2.91 to 3.38 Å and 3 Cd at 2.97 to 3.37 Å. At a charge of +1, with one unpaired electron and 38% of the atoms' spin on one Cd, it has 3 Zn at 2.87 to 3.26 Å, 6 Se at 2.87 to 3.20 Å and 3 Cd at 2.95 to 3.19 Å. At a charge of 0, it has 3 Zn at 2.84 to 3.12 Å, 3 Cd at 2.93 to 3.03 Å and 6 Se at 2.97 to 3.22 Å.", "These energies put the crystal 17 meV per atom above its competing phases of other formulas, which is within the functional's error, so it is taken as level with them, which narrows the chemical potentials' range or fixes them.", "At a charge of +1 the defect can capture a hole from the valence-band top, which frees 1.34 eV. The atoms then move, by 4.1 amu^½ Å in mass-weighted distance, and give 0.39 eV to phonons, so the emission peaks at 0.95 eV. Of that relaxation, 0.12 eV is the correction for the cell's size, mostly for the ions' polarisation beyond it. The motion and its forces are only those within the cell. By the forces that set off that motion, the phonons' mean energy is 19 meV, and so the Huang–Rhys factor is 20. That makes the band 0.20 eV wide at half its height in the cold, and 0.34 eV at 300 K. The two states' parabolas cross 0.58 eV up, which is the classical barrier to capture without light. Any error in HSE06's gap passes into these energies. Stiff modes rule the phonons' mean energy, so the Huang–Rhys factor is a lower bound. In our tests in GaN, this method's emission peaks were 0.15 to 0.9 eV too low.", "No run was made at a negative charge, since the search stops where PBEsol shows no level of the defect's own for more electrons, so such a state isn't ruled out.", "With the Fermi level less than 0.28 eV above the valence-band top its energy is below zero, so it would form until it had pushed the Fermi level back.", "The remaining notes are on the crystal's structure and ground state.", "Another structure of this formula, one built by analogy in space group I-42d, lies 13 meV per atom below the crystal."]}, "run_times": {"this_property": ["Our DFT code, r²SCAN single point, 2 runs (8 atoms): 6 s (54 k-points) and 13 s (180 k-points) on 4 vCPUs (AMD EPYC).", "Our DFT code, r²SCAN single point with band energies, 3 runs (8 atoms): from 7 s (54 k-points, bands at 4 k-points) to 16 s (108 k-points, bands at 4 k-points) on 4 vCPUs (AMD EPYC), summing to 36 s.", "Our DFT code, HSE06 single point (8 atoms, 108 k-points): 83 s on 16 vCPUs (AMD EPYC).", "Our DFT code, r²SCAN DFPT Γ-point phonons, permittivity and Born charges with their ground state (8 atoms, 128 k-points, further k-points of its own for the field's response): 2.5 min on 16 vCPUs (AMD EPYC).", "pydefect, finite-size charge corrections, 9 runs: 2 to 3 s each on 4 vCPUs (AMD EPYC), summing to 19 s.", "Its runs, timed or not, include those on the perfect crystal, and any on an element, but not those behind its hull of competing phases."]}}